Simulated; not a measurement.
{"formula": "K4InO3", "space_group": "P-1", "property": "electric field gradients and quadrupole couplings", "method": {"name": "r²SCAN", "program": "dft", "known_error": "In our tests on 74 crystals, 83 quadrupole couplings of various elements lay typically 10% from the measured ones, and within 25% four times in five, though small ones can be far off."}, "notes": ["The gradients are for atoms at rest. Vzz is the tensor's principal value of largest size. A coupling is the size of eQVzz/h, for the isotope's tabulated quadrupole moment Q (Stone, IAEA, INDC(NDS)-0833, 2021). A site's number counts its element's sites in the structure's order.", "Spin–orbit coupling is left out, which can move the gradients at and beside In. In our tests it moved some heavy elements' by next to nothing, and Bi's in Bi₂Se₃ by over half.", "The remaining notes are on the crystal's structure and ground state.", "The gap of an oxide of Zn, Cd, In or tetravalent Sn in r²SCAN is often half the real one."], "caution": "Some of these results are doubtful; see the notes after them.", "structure": {"cell": {"a": 6.759, "b": 6.973, "c": 8.93, "alpha": 69.06, "beta": 82.29, "gamma": 60.71}, "sites": [["K", "2i", 0.0947, 0.4087, 0.1934], ["K", "2i", 0.2507, 0.9935, 0.0082], ["K", "2i", 0.2888, 0.1235, 0.6199], ["K", "2i", 0.2871, 0.7363, 0.4134], ["In", "2i", 0.3909, 0.5787, 0.8372], ["O", "2i", 0.0677, 0.8781, 0.7925], ["O", "2i", 0.3518, 0.3149, 0.8039], ["O", "2i", 0.4259, 0.3293, 0.3597]], "relaxed_in": "r²SCAN", "starting_structure": "a guess, made by putting other elements into another crystal's structure, and relaxing or resizing it with learned potentials"}, "values": {"sites": {"K1": {"Vzz_1e21_V_per_m2": -6.45, "asymmetry": 0.41, "isotope": "39K", "quadrupole_coupling_size_MHz": 9.41, "highest_NQR_line_MHz": 4.83}, "K2": {"Vzz_1e21_V_per_m2": -1.39, "asymmetry": 0.6, "isotope": "39K", "quadrupole_coupling_size_MHz": 2.03, "highest_NQR_line_MHz": 1.07}, "K3": {"Vzz_1e21_V_per_m2": 5.19, "asymmetry": 0.8, "isotope": "39K", "quadrupole_coupling_size_MHz": 7.56, "highest_NQR_line_MHz": 4.16}, "K4": {"Vzz_1e21_V_per_m2": 2.91, "asymmetry": 0.25, "isotope": "39K", "quadrupole_coupling_size_MHz": 4.24, "highest_NQR_line_MHz": 2.14}, "In": {"Vzz_1e21_V_per_m2": 1.32, "asymmetry": 0.95, "Vzz_axis": "at 52° to its shortest bond (to O)", "isotope": "115In", "quadrupole_coupling_size_MHz": 24.6, "highest_NQR_line_MHz": 3.78}, "O1": {"Vzz_1e21_V_per_m2": 5.82, "asymmetry": 0.25, "isotope": "17O", "quadrupole_coupling_size_MHz": 3.6, "highest_NQR_line_MHz": 1.07}, "O2": {"Vzz_1e21_V_per_m2": 5.45, "asymmetry": 0.1, "isotope": "17O", "quadrupole_coupling_size_MHz": 3.37, "highest_NQR_line_MHz": 1.01}, "O3": {"Vzz_1e21_V_per_m2": 5.92, "asymmetry": 0.28, "isotope": "17O", "quadrupole_coupling_size_MHz": 3.66, "highest_NQR_line_MHz": 1.08}}}, "ground_state": {"method": "r²SCAN", "program": "dft", "energy_above_hull_meV_per_atom": 5, "magnetic_order": "none"}, "notes_on_the_results": {"notes": ["By Löwdin's projections, In's p orbital along the axis of Vzz holds 0.49 electrons, and the two across it 0.56 each on average. These counts move charge from anions to cations, so they compare only between sites with like neighbours, and to about 0.03 electron. In our tests an imbalance of under 0.2 electron followed the gradient poorly.", "Where the asymmetry is near 1, Vzz's sign and axis say little."]}, "run_times": {"this_property": ["r²SCAN single point with electric field gradients (16 atoms, 120 k-points): 15 s on 16 vCPUs (Intel Xeon).", "r²SCAN single point (16 atoms, 120 k-points): 18 s on 16 vCPUs (Intel Xeon).", "Together these used 8.8 vCPU-minutes."]}}